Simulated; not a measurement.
{"formula": "Cd3AsCl3", "space_group": "Pnma", "property": "orbital make-up of the electronic states", "method": {"name": "r²SCAN+rVV10, with Löwdin's projections of the states", "program": "our DFT code", "known_error": "In our tests on 61 crystals, our DFT code and VASP agreed within 0.05 eV on a centre and 1 point on a share nine times in ten, but another choice of orbitals often changes a share by 10 to 60% of itself, and typically moves a centre by 0.1 eV, or by 0.3 for an early metal's d and 0.7 for a metal's p."}, "notes": ["Our DFT code projects the states on free atoms' orbitals, made orthogonal by Löwdin's method, and our own script averages over energy, so counts and shares are approximate.", "A shell's centre is the mean energy of the middle 80% of its filled states, over all its element's atoms, and its marks are the means around their 10% and 90% points. Its count includes its share of the bonds, so a formally empty shell has one too.", "In our tests against measurement (in arXiv:1505.05245 and arXiv:2007.11150), r²SCAN put the d states of Zn and Cd 1.6 to 3.2 eV too high.", "Energies are from the valence-band top, and states are counted down to −17 eV. A shell may have gaps between its marks, so its centre is a mean and needn't be a level. Weight in a distant band can pull a mark far out, and the centre too.", "The shares of the highest filled and the lowest empty state are means over any states that are degenerate with them. Those within 0.3 eV can differ, since a flatter band nearby can outweigh that state.", "The remaining notes are on the crystal's structure and ground state.", "The gap in r²SCAN+rVV10 is typically 20 to 30% too narrow, by our tests."], "caution": "Some of these results are doubtful; see the notes after them.", "structure": {"cell": {"a": 13.183, "b": 8.056, "c": 7.042}, "sites": [["Cd", "4a", 0, 0, 0], ["Cd", "4c", 0.0874, 0.25, 0.5066], ["Cd", "4c", 0.26, 0.25, 0.0053], ["As", "4c", 0.0829, 0.25, 0.1496], ["Cl", "4c", 0.4167, 0.25, 0.8009], ["Cl", "8d", 0.1692, 0.0186, 0.7035]], "relaxed_in": "r²SCAN+rVV10", "starting_structure": "a measured one from the Crystallography Open Database"}, "values": {"filled_shells": {"Cd 4d": {"electrons_per_atom": 10.0, "centre_eV": -7.54, "lower_mark_eV": -7.9, "upper_mark_eV": -7.1}, "As 4s": {"electrons_per_atom": 1.8, "centre_eV": -9.52, "lower_mark_eV": -10.5, "upper_mark_eV": -5.8}, "As 4p": {"electrons_per_atom": 4.5, "centre_eV": -0.92, "lower_mark_eV": -4.3, "upper_mark_eV": -0.2}, "Cl 3p": {"electrons_per_atom": 5.7, "centre_eV": -2.85, "lower_mark_eV": -4.6, "upper_mark_eV": -1.5}}, "shares_within_0.3_eV_of_the_valence_band_top_percent": {"As 4p": 67, "Cl 3p": 20, "Cd 4d": 3, "the rest": 10}, "shares_within_0.3_eV_of_the_conduction_band_bottom_percent": {"As 4s": 15, "Cl 3p": 6, "As 4p": 4, "Cd 4d": 1, "the rest": 75}, "shares_of_the_highest_filled_state_percent": {"As 4p": 65, "Cl 3p": 21, "Cd 4d": 4, "the rest": 9}, "shares_of_the_lowest_empty_state_percent": {"As 4s": 16, "Cl 3p": 3, "Cd 4d": 1, "As 4p": 1, "the rest": 79}}, "ground_state": {"method": "r²SCAN+rVV10", "program": "our DFT code", "energy_above_hull_meV_per_atom": 11, "magnetic_order": "none"}, "notes_on_the_results": {"notes": ["The rest of the states lies in shells that aren't named, such as most elements' outer s, or in no orbital, as between the atoms. At the conduction-band bottom it is so large that the named shells are a poor description. Most metals' empty p shells aren't projected on, so their neighbours' counts and shares take in part of that weight."]}, "run_times": {"this_property": ["Our DFT code, r²SCAN+rVV10 single point with density of states (28 atoms, 36 k-points, 280-point k-mesh for the density of states): 73 s on 16 vCPUs (AMD EPYC)."]}}